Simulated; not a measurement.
{"formula": "Na2Ni(SO4)2·4H2O", "space_group": "P2_1/c", "property": "surface energy and band edges", "of": {"face": "(0 1 0)", "termination": "O (out of OH), with H (out of OH) at 0.80 Å, O (out of OH) at 1.15 Å, SO at 1.30 Å, H at 1.47 Å, O at 1.62 Å, H (out of OH) at 1.93 Å, O at 2.35 Å, Na at 2.45 Å, H at 2.59 Å, O at 2.75 Å, Ni at 3.04 Å, O at 3.33 Å, H at 3.49 Å, Na at 3.64 Å, O at 3.73 Å and OH at 4.12 Å beneath it as cut"}, "method": {"name": "r²SCAN+U (U = 2.4 eV on Ni) on a slab", "program": "dft"}, "notes": ["The cut isn't flat, but goes round some atoms.", "The cut breaks 6.7 Na–O (2.40 to 2.54 Å) and 3.4 Ni–O (2.08 Å) bonds per nm², besides 6.7 H···O (1.73 to 1.85 Å) hydrogen bonds, for the two new faces together.", "With a U, the d or f electrons at a face may have several states, and no other was sought.", "The slab is bare and stoichiometric. A learned potential (PET-OMat) chose its cut and starting positions, from which r²SCAN+U relaxed it.", "The remaining notes are on the crystal's structure and ground state.", "In our tests on oxides of divalent Mn or Ni, the gap in r²SCAN with a U was mostly too narrow, by up to 1.8 eV.", "r²SCAN+U can choose the wrong magnetic order, or give one to a crystal that really has none."], "caution": "Some of these results are doubtful; see the notes after them.", "values": {"surface_energy_J_per_m2": null, "ionisation_energy_eV": null, "electron_affinity_eV": null}, "structure": {"cell": {"a": 5.468, "b": 8.162, "c": 11.006, "beta": 99.78}, "sites": [["Na", "4e", 0.1215, 0.0726, 0.3637], ["Ni", "2a", 0, 0, 0], ["H", "4e", 0.2361, 0.7249, 0.0122], ["H", "4e", 0.2208, 0.6364, 0.3432], ["H", "4e", 0.2308, 0.0551, 0.8202], ["H", "4e", 0.3233, 0.6925, 0.637], ["S", "4e", 0.3771, 0.2146, 0.6365], ["O", "4e", 0.1211, 0.5354, 0.336], ["O", "4e", 0.1736, 0.7126, 0.5764], ["O", "4e", 0.2113, 0.0846, 0.5796], ["O", "4e", 0.3207, 0.1272, 0.0718], ["O", "4e", 0.3571, 0.2314, 0.7696], ["O", "4e", 0.3589, 0.6737, 0.87]], "relaxed_in": "r²SCAN+U (U = 2.4 eV on Ni)", "starting_structure": "a measured one from the Crystallography Open Database", "slab": {"atoms": 100, "thickness_A": 16.3, "surface_cell": {"a": 5.47, "b": 11.01, "gamma": 80.2}}}, "ground_state": {"method": "r²SCAN+U", "program": "dft", "energy_above_hull_meV_per_atom": 0, "magnetic_order": "ferromagnetic", "kind_of_order_is_decided_in_this_method": false}, "notes_on_the_results": {"notes": ["More than 3.5 Å below the face, neighbouring atoms move 0.5 Å against each other as the slab relaxes, so it may no longer be a piece of this crystal. So its figures are unreliable, and none is given as a value.", "The remaining notes are on the crystal's structure and ground state.", "The magnetic order is undecided, since the lowest states are too close to rank with confidence."], "on_the_method": {"known_error": "None applies, since it gives no value."}}, "run_times": {"this_property": ["The learned potential PET-OMat, first guess at the structure, which DFT may not use (50 atoms): 8 s on 4 vCPUs (AMD EPYC).", "The learned potential PET-OMat, screening and relaxations of candidate slabs, 6 runs: from 15 s (at most 96 atoms) to 64 min (at most 200 atoms, 13 faces) on 16 vCPUs (AMD EPYC), summing to 1.7 h.", "r²SCAN+U relaxation in a fixed cell, 7 runs (6 k-points, spin-polarised, cell with vacuum): from 91 s (50 atoms, 8 steps) to 5.0 min (150 atoms, 9 steps) on 16 vCPUs (Intel Xeon), summing to 20 min.", "r²SCAN+U single point, 13 runs (spin-polarised): from 22 s (50 atoms, 36 k-points) to 2.9 min (150 atoms, 8 k-points, cell with vacuum) on 16 vCPUs (Intel Xeon), summing to 16 min.", "r²SCAN+U single point with band energies, 5 runs (spin-polarised): from 14 s (50 atoms, 18 k-points, bands at 1 k-point) to 17 min (150 atoms, 8 k-points, bands at 22 k-points, cell with vacuum) on 16 vCPUs (Intel Xeon), summing to 29 min.", "HSE06 single point with band energies (50 atoms, 18 k-points, bands at 3 k-points, spin-polarised): 1.9 min on 16 vCPUs (Intel Xeon).", "HSE06 single point, 3 runs (spin-polarised, cell with vacuum): from 3.3 min (50 atoms, 6 k-points) to 13 min (100 atoms, 6 k-points) on 16 vCPUs (Intel Xeon), summing to 21 min.", "Together these used 50 vCPU-hours.", "These runs were for 4 cuts of its faces together."]}}